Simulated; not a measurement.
{"formula": "Be(NO3)2·4H2O", "space_group": "I-42d", "property": "effective masses", "method": {"name": "r²SCAN+rVV10 without spin–orbit coupling or phonons, as the bare bands' conductivity masses, averaged over each edge's carriers at 300 K", "program": "The DFT code and BoltzTraP2 26.3.1"}, "notes": ["A carrier's mass is the harmonic mean over directions.", "The distance to the next band is the least at one k-point, among the states within 0.1 eV of the edge.", "A density-of-states mass gives the effective density of states at 300 K, and can lie under the conductivity mass where a band isn't parabolic.", "Coordinates of k are in the reciprocal axes of the conventional cell.", "The remaining notes are on the crystal's structure and ground state.", "In a crystal of molecules, the gap in r²SCAN+rVV10 was typically 35 to 45% narrower than by G₀W₀ in our tests."], "values": {"electron_mass_mₑ": 12, "electron_masses_by_direction_mₑ": {"in the ab plane": 20, "along c": 6.9}, "electron_density_of_states_mass_mₑ": 10, "effective_density_of_conduction_states_at_300_K_per_cm3": 8.5e+20, "conduction_bottom_at": "near k = (0, 0, 0.55)", "distance_to_the_next_conduction_band_eV": 0.0, "hole_mass_mₑ": 12, "hole_masses_by_direction_mₑ": {"in the ab plane": 8.6, "along c": 41}, "hole_density_of_states_mass_mₑ": 8.8, "effective_density_of_valence_states_at_300_K_per_cm3": 6.5e+20, "valence_top_at": "Γ", "distance_to_the_next_valence_band_eV": 0.0}, "structure": {"cell": {"a": 11.51, "c": 6.045}, "sites": [["N", "8d", 0.3063, 0.25, 0.125], ["H", "16e", 0.0166, 0.1401, 0.7343], ["H", "16e", 0.1127, 0.6449, 0.406], ["Be", "4a", 0, 0, 0], ["O", "8d", 0.196, 0.25, 0.125], ["O", "16e", 0.0336, 0.6124, 0.3954], ["O", "16e", 0.1414, 0.1578, 0.5848]], "relaxed_in": "r²SCAN+rVV10", "starting_structure": "a calculated one from the Materials Project"}, "ground_state": {"method": "r²SCAN+rVV10", "program": "dft", "energy_above_hull_meV_per_atom": 0, "magnetic_order": "none"}, "notes_on_the_results": {"on_the_method": {"known_error": "We have no test on crystals of molecules or on bands as narrow as its electrons' and holes', whose masses depend strongly on the functional, and whose real carriers often hop as small polarons."}}, "run_times": {"this_property": ["r²SCAN+rVV10 single point with band energies, 5 runs (42 atoms, 24 k-points): from 5 s (bands at 6 k-points) to 60 s (bands at 320 k-points) on 16 vCPUs (AMD EPYC), summing to 2.6 min.", "BoltzTraP2, band interpolation and Boltzmann transport (42 atoms, 8 bands, 121 irreducible k-points): 4 s on 4 vCPUs (Intel Xeon).", "Together these used 42 vCPU-minutes."]}}